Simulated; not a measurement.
{"fragment": "Ir(CH2CHCH2)(CO)3", "formula": "IrC6H5O3", "covered_by": "CH2CHCH2*, 4 in the cell, or 2.2 a nm²", "face": "Ir(211)", "about": "Part of a network of reactions for the thermal atomic layer deposition of Ir on itself. The slab was cut from the crystal at rev-vdW-DF2's lattice (a = 3.859 Å), and is 8.5 Å thick, with its lowest 50% of atoms held. It has (111) terraces three atoms wide, between (100) steps. In rev-vdW-DF2's tests of this slab with Cl, CO and an adatom, a finer k-mesh than the energies' moved an energy of adsorption by up to 0.008 eV (0.4%), a wider cell (where the site was the same) by 0.009 eV (0.5%), and more held layers by 0.02 eV (1.2%), where the percentages are of those energies' mean size.", "method": "Plane-wave PAW DFT in our DFT code. rev-vdW-DF2 made the structures and vibrations, from starts that learned potentials proposed, and r²SCAN+rVV10, optB88-vdW and RPBE are single points on those structures. optB88-vdW is close kin to rev-vdW-DF2, so their agreement shows little. RPBE has no dispersion, so it binds large fragments too weakly, to the slab and to each other. A star marks what is adsorbed. Energies are electronic, with no zero-point energy unless they say so. PET-MAD ran with D3 dispersion. The slab is Ir120, with its lowest 60 atoms held, in a cell of 1.82 nm² by 25 Å, with a dipole correction. Its k-mesh is 2×2 shifted for structures and 2×2 shifted for energies, which are extrapolated from a Gaussian smearing of 0.2 eV. Each energy had a search for lower electronic states. rev-vdW-DF2's also tested for a magnet, and the other methods have spin only where it found one. In a bond or a structure the slab's atoms are marked (s) and the layer's (l), and z is from the slab's highest atom under the layer alone. Atoms count as bonded within 1.22 times the sum of their covalent radii plus 0.1 Å, and hollows of different stacking aren't told apart. Wavenumbers are with the slab held still, so by the reduced mass the stretch of a bond to one of its atoms is too low, by up to about half where that atom is much the lighter. The layer is held still too, so the stretch of a heavy atom's bond to one of its light atoms can be several times too low. The layer's copies are spectators, and whatever the equation names is added to them. Every structure has that same count, which stay whole on the slab but are arranged anew, and its energy is taken against the layer alone, as its own search arranged it, which needn't be the lowest way. What is added can squeeze the spectators into the rest of a small cell, which can cost more than on a wide face at this coverage. Only a metal atom that is added, bare or in a complex, may bond to spectators, and not if one of its ligands is their like. Any other bond to one counts as another species, and so as another step. Whether such a layer would form, or last at a process's temperature, isn't tested here.", "the_layer_alone_in_rev-vdW-DF2": {"copies_by_their_bonds": {"C to 1 Ir (×3)": 4}}, "known_errors": ["Against 9 binding energies of H, O and small molecules on Ru, Rh and Ir, derived from measurements, the mean absolute error was 0.33 eV (29% of the mean size) in rev-vdW-DF2, 0.49 (43%) in r²SCAN+rVV10, 0.33 (29%) in optB88-vdW and 0.29 (25%) in RPBE. In rev-vdW-DF2, all of them were too strong. RPBE's error is mostly that of NH₃ and two alkanes, which it binds too weakly or not at all. In rev-vdW-DF2, 7 differences between them of over 0.2 eV (0.61 on average) were 25% off, and 100% had the right sign. So rev-vdW-DF2 missed our pass mark (0.2 eV and 25%, with differences under 50% off and 85% right in sign). Trends between faces are barely tested. No measured case had a halogen, a precursor or a large ligand, or was on Mo or a compound.", "In all 26 whole reactions that were checked against tabulated enthalpies (of metal halides, carbonyls and RuO₄), all four methods put the way from the gaseous precursor to the film too far uphill, by a mean 1.6 to 1.9 eV a molecule (47% to 57% of the mean size). Their spread doesn't show this error, and how it's shared among the steps is unknown.", "That check is of clean faces. Among spectators only two values were checked, water's binding among O on Ru and CO's barrier to burning among O on Rh (with 0.44 of a layer, against the measured 0.5), and the mean absolute error was 0.18 eV (20% of the mean size) in rev-vdW-DF2, 0.33 (37%) in r²SCAN+rVV10, 0.18 (21%) in optB88-vdW and 0.27 (30%) in RPBE. These are too few for a pass.", "A lower arrangement may exist. A fragment that is no step's reactant has seldom had such a start.", "Of 161 random states and tops on covered faces, a search twice as long from another seed found one lower by over 0.1 eV for 29 (18%), by 1.12 eV at most, and only a higher one for 25. It found one for 1 of the 2 that had none.", "In 14 random cases with no spin in the narrower cells, VASP's r²SCAN+rVV10 gave the saddles' heights over their two ends within 0.008 eV of this program's on average (1.0% of their mean size), and 0.04 eV at worst."], "search": "The learned potential PET-MAD relaxed 56 starts, and then 32 changes to the lowest. The starts brought the free molecule down onto the layer or into a hole in it, or took its poses from the clean face, so a lower form may lie behind a barrier. One more had DFT's state on the clean face, held while the spectators settled. Some were set aside, as it broke up (13 starts). Another learned potential relaxed the lowest again. DFT relaxed 4 of the proposed structures.", "reaction": "Ir(CH2CHCH2)(CO)3(g) → Ir(CH2CHCH2)(CO)3*", "its_energy_eV": {"covered": {"rev-vdW-DF2": -3.41, "r²SCAN+rVV10": -3.95, "optB88-vdW": -3.4, "RPBE": -0.72, "range": "3.23 eV, 113% of their mean size (0.55 eV without RPBE)", "signs": "agree"}, "clean": {"rev-vdW-DF2": -4.56, "r²SCAN+rVV10": -5.27, "optB88-vdW": -4.42, "RPBE": -2.2}}, "rise_from_the_clean_face_eV": {"rev-vdW-DF2": 1.15, "r²SCAN+rVV10": 1.33, "optB88-vdW": 1.02, "RPBE": 1.48, "range": "0.46 eV, 37% of their mean size (0.31 eV without RPBE)", "signs": "agree"}, "entrance": "PET-MAD pressed the molecule through the layer onto the slab and lifted it off in several ways, and DFT relaxed only the highest point of the lowest one or two, with the height of its centre held and springs that keep its bonds from stretching far, which can raise it. A point whose layer then moved by over 0.8 Å is passed over, so the easiest way in may be lower. It lay 4.9 Å from the slab, and at -0.26 eV against the free molecule in rev-vdW-DF2. So no clear barrier over the gas was seen, but the potential may hide one further in. The layer moved by up to 0.5 Å in that relaxation, so a point further in may lie higher.", "in_rev-vdW-DF2": {"bonded": "Ir to 3 Ir; C to 1 Ir (×4)", "bonded_on_the_clean_face": "Ir to 4 Ir; C to 2 Ir; C to 1 Ir (×4)", "bonds_to_the_slab_Å": {"Ir1–Ir(s)": [2.62, 2.69, 2.81], "C2–Ir(s)": [2.12], "C5–Ir(s)": [2.15], "C10–Ir(s)": [2.15], "C14–Ir(s)": [1.97]}, "own_bonds_Å": {"C2–C5": 1.49, "Ir1–C7": 2.14, "C5–C7": 1.5, "Ir1–C10": 1.99, "C10–O11": 1.19, "Ir1–C12": 1.86, "C12–O13": 1.16, "Ir1–C14": 2.18, "C14–O15": 1.18}, "bader_charge_e": -0.59, "bader_charges_e": {"Ir1": 0.47, "C2": -0.13, "C5": -0.09, "C7": -0.07, "C10": 0.78, "O11": -1.12, "C12": 0.93, "O13": -1.11, "C14": 0.77, "O15": -1.1}, "work_function_eV": {"the_layer_alone": 4.33, "with_it": 4.72}, "wavenumbers_cm-1": "43 56 62 84 93 103 118 120 139 186 189 207 302 352 375 418 427 429 453 474 487 500 518 547 594 623 760 880 919 981 1034 1078 1089 1166 1286 1362 1408 1726 1792 1970 2919 2949 2962 2993 3015", "to_the_nearest_spectators_Å": ["H4–H(l) 1.89", "O15–H(l) 2.34", "O11–H(l) 2.51"], "structure_Å": "Ir1 0.00 0.00 1.84; C2 1.23 4.01 1.88; H3 2.17 4.59 1.93; H4 0.47 4.41 2.58; C5 1.42 2.54 2.01; H6 2.47 2.24 2.12; C7 0.50 1.78 2.91; H8 -0.43 2.33 3.11; H9 0.98 1.48 3.86; C10 -1.85 0.44 1.28; O11 -2.93 0.67 1.72; C12 -0.47 -0.90 3.40; O13 -0.76 -1.49 4.36; C14 2.07 -0.68 1.93; O15 2.84 -0.77 2.83; Ir(s) -0.99 0.10 -0.66; Ir(s) 1.66 -0.88 0.02; Ir(s) 0.97 1.90 0.00; Ir(s) 0.42 4.47 -0.03; H(l) -0.24 6.16 2.57; H(l) 4.49 -1.45 1.31; H(l) -4.61 -1.02 2.51"}, "doubts": ["Some of these results are doubtful; see the notes after them."], "notes_on_the_results": {"doubts": ["On PET-MAD 13 of 56 starts of Ir(CH2CHCH2)(CO)3* broke up, so it may split where it reaches the slab, as most of those starts put it in a ready hole in the layer. Its state is only the lowest that stayed whole.", "In rev-vdW-DF2 2 of 6 starts of Ir(CH2CHCH2)(CO)3* on the clean face didn't stay as they were. The lowest of those became Ir(CH2CHCH2)(CO)* + 2 CO*, 1.50 eV below the given state, which may be short-lived.", "On PET-MAD 45 of 112 starts of Ir(CH2CHCH2)(CO)3* on the clean face broke up, so it may split as it lands. Its state is only the lowest that stayed whole."]}, "run_times": ["a search for a fragment's layers with the learned potential PET-MAD (216 atoms): 9,432 s on 16 vCPUs (Intel Xeon).", "anneals by molecular dynamics, and relaxations with a learned potential, and not DFT (152 atoms): 56 s on one shared H100.", "relaxations with a learned potential, and not DFT, 2 runs (152 to 167 atoms): 1 to 2 s each on one shared H100.", "rev-vdW-DF2 relaxation of a slab in our DFT code, 8 runs (152 to 167 atoms): 347 to 2,165 s each on 16 vCPUs (AMD EPYC, Intel Xeon).", "rev-vdW-DF2 single point on a slab in our DFT code, with a search for lower electronic states, 7 runs (152 to 167 atoms): 69 to 1,638 s each on 16 vCPUs (AMD EPYC, Intel Xeon).", "a search for a fragment's poses with the learned potential PET-MAD (135 atoms): 3,996 s on 16 vCPUs (Intel Xeon).", "a search for a fragment's poses among spectators with the learned potential PET-MAD (167 atoms): 2,442 s on 16 vCPUs (AMD EPYC).", "a search for spectators' places around a held fragment with the learned potential PET-MAD (167 atoms): 288 s on 16 vCPUs (AMD EPYC).", "r²SCAN+rVV10 single point on a slab in our DFT code, with a search for lower electronic states, 4 runs (152 to 167 atoms): 276 to 663 s each on 16 vCPUs (AMD EPYC, Intel Xeon).", "optB88-vdW single point on a slab in our DFT code, with a search for lower electronic states, 4 runs (152 to 167 atoms): 97 to 305 s each on 16 vCPUs (AMD EPYC, Intel Xeon).", "RPBE single point on a slab in our DFT code, with a search for lower electronic states, 4 runs (152 to 167 atoms): 87 to 239 s each on 16 vCPUs (AMD EPYC, Intel Xeon).", "rev-vdW-DF2 force constants of an adsorbate by finite differences in our DFT code, 3 runs (167 atoms): 1,638 to 2,670 s each on 16 vCPUs (AMD EPYC, Intel Xeon).", "rev-vdW-DF2 relaxation with a molecule's height held in our DFT code, with the learned potential PET-MAD choosing the steps, 2 runs (167 atoms): 703 to 765 s each on 16 vCPUs (AMD EPYC, Intel Xeon)."]}